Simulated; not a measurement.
{"formula": "CaPd4AlSn2", "space_group": "R-3m", "property": "plasma frequency and Fermi velocity", "method": {"name": "r²SCAN", "program": "The DFT code and BoltzTraP2 26.3.1", "known_error": "In our tests on 28 metals, its plasma frequencies missed the measured ones by 13% in the median and were mostly too high, most of all in the magnets Fe and FeSn, at 1.7 and 2.6 times the measured."}, "notes": ["BoltzTraP2 interpolated the bands from 1008 irreducible k-points. The sums over the Fermi surface are at 300 K, without spin–orbit coupling. The plasma frequency is Drude's, unscreened. All electrons are taken to have one mean free path λ, which isn't calculated. Correlations that make electrons heavier are left out."], "values": {"plasma_frequency_eV": 6.01, "rms_fermi_velocity_1e5_m_per_s": 8.44, "resistivity_times_mean_free_path_1e-16_ohm_m2": 11.8, "lowest_plasma_frequency_eV": 4.78, "highest_plasma_frequency_eV": 6.54, "resistivity_times_mean_free_path_along_best_axis_1e-16_ohm_m2": 10.1, "resistivity_times_mean_free_path_along_worst_axis_1e-16_ohm_m2": 17.7}, "structure": {"cell": {"a": 4.518, "c": 25.412}, "sites": [["Ca", "3a", 0, 0, 0], ["Pd", "6c", 0, 0, 0.1377], ["Pd", "6c", 0, 0, 0.4037], ["Al", "3b", 0, 0, 0.5], ["Sn", "6c", 0, 0, 0.2474]], "relaxed_in": "r²SCAN", "starting_structure": "a calculated one from the Alexandria database"}, "ground_state": {"method": "r²SCAN", "program": "dft", "energy_above_hull_meV_per_atom": 66, "magnetic_order": "none"}, "notes_on_the_results": {"notes": ["The plasma frequency is 6.54 eV in the ab plane and 4.78 along c, with a root mean square of 6.01. On their own k-mesh, these sums have 0.36 states per eV and atom at the Fermi level.", "The resistivity times λ is 10.1 × 10⁻¹⁶ Ω m² in the ab plane and 17.7 along c, with a harmonic mean of 11.8."]}, "run_times": {"this_property": ["r²SCAN single point with band energies (8 atoms, 392 k-points, bands at 58 k-points): 31 s on 4 vCPUs (AMD EPYC).", "r²SCAN single point with band energies, 6 runs (8 atoms, 392 k-points): from 10 s to 26 s (both of those: bands at 320 k-points) on 16 vCPUs, summing to 95 s.", "BoltzTraP2, band interpolation and Boltzmann transport, 4 runs (8 atoms, 6 bands): from 14 s (58 irreducible k-points) to 15 s (144 irreducible k-points) on 4 vCPUs (AMD EPYC), summing to 57 s.", "Together these used 31 vCPU-minutes."]}}